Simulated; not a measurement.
{"formula": "MgS", "space_group": "Fm-3m", "property": "the electronic and static permittivities, Born charges and optical vibrations at Γ", "method": {"name": "the dielectric response, starting from the crystal as relaxed in r²SCAN0", "program": "our DFT code", "run_in": "r²SCAN0", "as_run": ["Our DFT code calculated the response to a field and the vibrations at Γ by perturbation theory in r²SCAN0, for the relaxed crystal."], "by_quantity": ["birefringence: r²SCAN0, of the electrons alone, at long wavelengths; in size", "refractive index: r²SCAN0, of the electrons alone, at long wavelengths"], "in_general": "Perturbation theory gives the electronic permittivity and, except in most magnets, the Born charges. Where it can't take the ground state's functional, another stands in. Harmonic vibrations give the ions' part. Against measurements, r²SCAN's electronic permittivity was typically 5% off (HSE06's 2%), at worst 31% high or 66% low, and the top frequency 3%. Across 120 crystals, r²SCAN's static permittivity was typically 4% off below 20, and 21% above. Our DFT code gives the electrons' response and force constants. A repeat uses VASP. Our own scripts take slopes where runs give only forces or Berry phases, impose symmetry and sum rules, find the modes, and apply Gonze and Lee's formulas."}, "notes": ["Our DFT code calculated the response to a field and the vibrations at Γ by perturbation theory in r²SCAN0, for the relaxed crystal."], "values": {"electronic_permittivity": 4.66, "static_permittivity": 14.2, "refractive_index": 2.158, "birefringence": 0, "lowest_optical_vibration_at_Γ_in_cm⁻¹": 239, "highest_vibration_at_Γ_without_the_longitudinal_shift_in_cm⁻¹": 239, "highest_vibration_at_Γ_with_the_longitudinal_shift_in_cm⁻¹": 417}, "structure": {"cell": {"a": 5.189}, "sites": [["Mg", "4a", 0, 0, 0], ["S", "4b", 0.5, 0.5, 0.5]], "relaxed_in": "r²SCAN0", "starting_structure": "a measured one from the Crystallography Open Database"}, "notes_on_the_results": {"notes": ["Electronic permittivity ε∞, with the ions held: 4.66. Well below the gap and above the vibrations, the mean gives a refractive index of 2.158.", "Born charges in e, as means over directions: Mg +2.31, S −2.31.", "Static permittivity, with the ions free and the cell held: 14.2. The ions' part comes from the vibration at 239 cm⁻¹, whose kinetic energy is 57% Mg and 43% S.", "Optical vibrations at Γ, without the longitudinal shift, in cm⁻¹: 239* (×3). Those marked * are infrared-active. With the field that a long polar wave brings, the highest frequency in any direction is 417 cm⁻¹."]}, "run_times": {"this_calculation": ["Our DFT code, r²SCAN0 DFPT Γ-point phonons with their ground state (2 atoms, 6×6×6 k-mesh): 15 s on 16 vCPUs (Intel Xeon).", "Our DFT code, r²SCAN0 single point (2 atoms, 4×4×4 k-mesh): 3 s on 16 vCPUs (Intel Xeon).", "Our DFT code, r²SCAN0 DFPT permittivity and Born charges with their ground state, 2 runs (2 atoms): 10 s (7×7×7 k-mesh) and 12 s (4×4×4 k-mesh) on 16 vCPUs.", "Together these used 11 vCPU-minutes."]}}